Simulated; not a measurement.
{"material": "amorphous Ga₀.₅Si₀.₅O₁.₀₇N₀.₄₆ on monolayer MoS₂", "family": "amorphous insulators on monolayer channels", "design": {"channel": "MoS2", "host": "Si", "guest": "Ga", "share": 0.5, "nitrogen": 0.3}, "what": "one periodic stack of amorphous Ga₀.₅Si₀.₅O₁.₀₇N₀.₄₆ and monolayer MoS₂, with two interfaces", "formula": "Ga27Mo12H8N25O61S24Si27", "method": "A stack is periodic, with one perfect trigonal prismatic sheet of 12 formula units between the two faces of a film of the insulator. The film was melted and quenched alone by the learned potential PET-MAD, with every mass set to 25 u, and four hydrogens on each face, which extra anions balance (two H₂O in an oxide). Restraints kept it within 21 Å, the anions apart, and each hydrogen on an anion near its face. That potential, with D3's dispersion, laid the sheet on the film and set the stack's height. Then r²SCAN+rVV10 relaxed its atoms for up to about eight steps at Γ, and r²SCAN at one other k-point lined up the sheet and the film's middle by the potentials at their atoms. The insulator's edges are medians over 6 cells of the glass alone, which PET-MAD quenched and r²SCAN relaxed. They are from PBE0 with 1/ε∞ of exact exchange, in one snapshot of PET-MAD's zero-point and 300 K vibrations. The sheet is cut from the 2H crystal, as r²SCAN+rVV10 relaxes that. Its edges are the free sheet's in HSE06, each moved as spin–orbit coupling moves r²SCAN's. The code is our DFT code, but for the crystal, the spin–orbit shifts and the glass's ε∞, which are VASP's.", "check_against_measurements": {"summary": "This method failed its check, against 20 barriers for holes by photoemission on MoS₂ and WS₂ of one or more layers. A change of insulator was 1.31 eV off (root mean square), where 0.5 was allowed and predicting no change gives 1.28. The values were 1.0 eV off, and the worst, one each of TiO₂ and ZnO, 2.5 eV. Three changes of channel on silica were 0.95 eV off, against 0.57. Six conduction edges by internal photoemission were from 0.4 eV too low to 1.4 eV too high. These figures are from before hydrogen was tethered to the anions in the melt. The channel's gap, which the barrier for electrons subtracts, is unchecked, as are the density, the permittivity and the bonds.", "properties": {}}, "caveats": ["The barriers rest on the dipoles of the film's faces, which the potential and the assumed amount of hydrogen set, and the standard errors leave that out. The potential feels no long-range field, and nothing keeps a film unpolarised. So a stack's barriers are for the film's middle, between faces whose own can differ by 2 eV. An insulator that is grown on a sheet may meet it quite differently, and its screening of the sheet's gap isn't included.", "A stack has a gap if r²SCAN gives it over 0.3 eV at its one k-point. The others are averaged in, and the mean is unsound if they are the majority.", "By our own rule, a cell is partly crystallised if its cations' strongest Bragg peak is over half a perfect crystal's. Glassy ones have 0.15 to 0.4 of it, and some lie between.", "The hybrid's gaps of these glasses can miss those of real films by about 2 eV either way. Silica's is 9.9 eV against a measured 8.9 (Afanas'ev and Stesmans, 2000).", "The quick quench leaves defects in some films, such as molecules of water, or silicon with under four anions."], "against_photoemission": "This very pair wasn't compared. In the check's SiO₂ on monolayer MoS₂, the insulator's conduction edge over the channel's valence edge is 1.41 eV above one group's measured value. In the check's SiO₂ on multilayer MoS₂, the insulator's conduction edge over the channel's valence edge is 0.97 eV above one group's measured value. Nitrogen moves the valence edge, and this design may miss by another amount.", "this_stack": {"electron_barrier_ev": 1.502, "hole_barrier_ev": 1.707, "r2scan_gap_at_one_k_point_ev": 1.824}, "mean_of_all_stacks": {"electron_barrier_ev": 1.53, "hole_barrier_ev": 1.676, "percent_with_a_gap": 81.25}, "partly_crystallised": false, "strongest_bragg_peak_of_the_cations": 0.19, "closest_pair_across_without_hydrogen": {"atoms": "S–O", "angstrom": 3.06}, "hydrogens_on_no_anion": 0, "oxygens_with_two_or_more_hydrogens": 0, "silicons_with_under_four_anions": 0, "quench_ps": 15.0, "structure_from_learned_potential": {"lattice_angstrom": [[11.0, 0.0, 0.0], [-5.5, 9.526, 0.0], [0.0, 0.0, 26.953]], "sites_fractional": [["Mo", 0.1689, 0.663, 0.0494], ["S", 0.8344, 0.3292, 0.9913], ["S", 0.8333, 0.3284, 0.1062], ["Mo", 0.3342, 0.9959, 0.0492], ["S", 0.0017, 0.6623, 0.9924], ["S", 0.0012, 0.6648, 0.1059], ["Mo", 0.1682, 0.1633, 0.0491], ["S", 0.8336, 0.8291, 0.9915], ["S", 0.8344, 0.8294, 0.107], ["Mo", 0.3345, 0.4959, 0.0495], ["S", 0.0015, 0.1627, 0.9916], ["S", 0.0017, 0.1633, 0.1069], ["Mo", 0.5013, 0.829, 0.0492], ["S", 0.1683, 0.4962, 0.9917], ["S", 0.167, 0.4964, 0.1071], ["Mo", 0.5007, 0.3295, 0.0491], ["S", 0.1687, 0.9973, 0.9913], ["S", 0.1675, 0.9968, 0.1067], ["Mo", 0.6678, 0.6628, 0.0493], ["S", 0.3343, 0.3299, 0.9915], ["S", 0.3344, 0.3293, 0.107], ["Mo", 0.8348, 0.9958, 0.0494], ["S", 0.5014, 0.6622, 0.9918], ["S", 0.5015, 0.6632, 0.1071], ["Mo", 0.6675, 0.162, 0.0487], ["S", 0.3348, 0.8292, 0.9918], ["S", 0.3348, 0.83, 0.107], ["Mo", 0.8331, 0.4952, 0.049], ["S", 0.5005, 0.162, 0.9917], ["S", 0.5013, 0.163, 0.1067], ["Mo", 0.0009, 0.8308, 0.0488], ["S", 0.6671, 0.4965, 0.9914], ["S", 0.6676, 0.4962, 0.1068], ["Mo", 0.0011, 0.3291, 0.0491], ["S", 0.6688, 0.9954, 0.9916], ["S", 0.6672, 0.9964, 0.1065], ["O", 0.3264, 0.3066, 0.5255], ["O", 0.4408, 0.6476, 0.6872], ["Ga", 0.6728, 0.38, 0.3157], ["Si", 0.8511, 0.1148, 0.2548], ["O", 0.3599, 0.1796, 0.4142], ["Ga", 0.6702, 0.4234, 0.6339], ["N", 0.3726, 0.7773, 0.5418], ["Si", 0.7199, 0.5644, 0.5004], ["Ga", 0.7292, 0.0843, 0.4358], ["Ga", 0.448, 0.7379, 0.745], ["O", 0.6797, 0.7383, 0.635], ["N", 0.2397, 0.6124, 0.7458], ["Si", 0.4523, 0.8669, 0.3837], ["Ga", 0.8411, 0.6077, 0.7655], ["O", 0.5784, 0.5171, 0.8589], ["Si", 0.1582, 0.6403, 0.4246], ["O", 0.564, 0.491, 0.6716], ["O", 0.6213, 0.7545, 0.2755], ["Si", 0.5262, 0.6067, 0.6478], ["O", 0.2152, 0.5254, 0.4211], ["Ga", 0.3777, 0.3832, 0.4636], ["N", 0.5509, 0.0112, 0.71], ["Si", 0.1156, 0.8272, 0.8442], ["N", 0.0383, 0.18, 0.6231], ["N", 0.6825, 0.3817, 0.3922], ["O", 0.7213, 0.6473, 0.5499], ["O", 0.0921, 0.6272, 0.5769], ["Ga", 0.5112, 0.0978, 0.6555], ["N", 0.0039, 0.5585, 0.3948], ["O", 0.3987, 0.1245, 0.5205], ["Si", 0.0663, 0.029, 0.783], ["O", 0.1177, 0.7719, 0.6841], ["O", 0.3215, 0.0503, 0.6603], ["Ga", 0.1252, 0.166, 0.6801], ["O", 0.7927, 0.2238, 0.751], ["N", 0.7497, 0.7054, 0.356], ["O", 0.9288, 0.51, 0.1995], ["O", 0.7427, 0.1022, 0.3001], ["O", 0.8081, 0.7338, 0.7357], ["Si", 0.4573, 0.9911, 0.763], ["O", 0.8978, 0.9383, 0.7979], ["Ga", 0.4108, 0.6063, 0.4217], ["Si", 0.0139, 0.0751, 0.5729], ["Ga", 0.0043, 0.5794, 0.6511], ["O", 0.1432, 0.9761, 0.8221], ["N", 0.2338, 0.3353, 0.7121], ["O", 0.1276, 0.1934, 0.7965], ["Ga", 0.9876, 0.4496, 0.3403], ["Si", 0.2718, 0.3269, 0.7733], ["O", 0.2819, 0.2943, 0.3143], ["O", 0.5017, 0.1183, 0.802], ["O", 0.6276, 0.8211, 0.5507], ["N", 0.4505, 0.471, 0.3954], ["O", 0.6674, 0.0633, 0.501], ["O", 0.7212, 0.6586, 0.452], ["Si", 0.1909, 0.1159, 0.4215], ["O", 0.9033, 0.264, 0.226], ["Si", 0.4684, 0.7384, 0.2874], ["O", 0.8949, 0.9099, 0.583], ["Si", 0.7653, 0.8381, 0.7618], ["O", 0.1868, 0.2619, 0.4373], ["N", 0.2775, 0.8621, 0.864], ["O", 0.2889, 0.7878, 0.4004], ["Ga", 0.5234, 0.1991, 0.3943], ["O", 0.1911, 0.872, 0.5371], ["O", 0.1417, 0.6608, 0.4822], ["Ga", 0.4099, 0.0621, 0.8651], ["N", 0.4115, 0.3047, 0.7751], ["O", 0.3593, 0.6968, 0.2399], ["N", 0.8836, 0.2761, 0.4517], ["N", 0.9173, 0.5233, 0.7202], ["O", 0.566, 0.4092, 0.4932], ["Si", 0.2597, 0.5335, 0.2594], ["N", 0.8393, 0.5134, 0.4975], ["Ga", 0.2068, 0.4791, 0.6934], ["O", 0.421, 0.6941, 0.8739], ["O", 0.0973, 0.4967, 0.2723], ["Si", 0.9532, 0.2782, 0.6278], ["Si", 0.7376, 0.7862, 0.5789], ["Si", 0.9333, 0.4166, 0.2445], ["N", 0.4802, 0.8791, 0.32], ["Si", 0.2074, 0.9454, 0.6997], ["O", 0.2555, 0.4218, 0.2199], ["Ga", 0.1062, 0.6669, 0.7431], ["Ga", 0.7707, 0.8249, 0.4051], ["Ga", 0.5403, 0.9474, 0.5502], ["N", 0.1054, 0.0142, 0.7208], ["N", 0.6391, 0.2971, 0.687], ["O", 0.8267, 0.9981, 0.4192], ["N", 0.7016, 0.4209, 0.7797], ["Ga", 0.0946, 0.1852, 0.3297], ["O", 0.4243, 0.5651, 0.4865], ["Ga", 0.0605, 0.3234, 0.4247], ["O", 0.1502, 0.0139, 0.469], ["O", 0.5444, 0.1762, 0.3171], ["Si", 0.5943, 0.0588, 0.3242], ["O", 0.7543, 0.9545, 0.7275], ["O", 0.094, 0.0562, 0.3734], ["Si", 0.4114, 0.4435, 0.3306], ["O", 0.3132, 0.4691, 0.8056], ["O", 0.847, 0.5403, 0.6131], ["Si", 0.4603, 0.289, 0.5371], ["N", 0.4653, 0.8627, 0.7945], ["O", 0.9957, 0.7745, 0.8865], ["Ga", 0.8485, 0.4328, 0.4371], ["N", 0.0587, 0.4404, 0.6539], ["O", 0.4309, 0.5479, 0.5989], ["O", 0.602, 0.724, 0.7831], ["N", 0.3653, 0.5692, 0.3127], ["N", 0.8446, 0.4119, 0.2953], ["Si", 0.7731, 0.357, 0.7347], ["Si", 0.6907, 0.6601, 0.2971], ["Ga", 0.5428, 0.3325, 0.825], ["N", 0.8909, 0.312, 0.5745], ["O", 0.4776, 0.2385, 0.8837], ["Ga", 0.5328, 0.3632, 0.7243], ["O", 0.0361, 0.3092, 0.3561], ["Si", 0.2258, 0.0252, 0.5227], ["Ga", 0.4395, 0.654, 0.5459], ["O", 0.5703, 0.0669, 0.5985], ["N", 0.5715, 0.4797, 0.3024], ["O", 0.7657, 0.9944, 0.214], ["O", 0.5432, 0.3238, 0.5873], ["O", 0.9668, 0.1221, 0.5236], ["Ga", 0.8546, 0.1999, 0.5208], ["O", 0.2907, 0.9261, 0.7472], ["Si", 0.7316, 0.0864, 0.7124], ["Ga", 0.6512, 0.5381, 0.3942], ["Ga", 0.4786, 0.5974, 0.8347], ["O", 0.0332, 0.7085, 0.7988], ["O", 0.8124, 0.6836, 0.2566], ["O", 0.9799, 0.1041, 0.2776], ["N", 0.5701, 0.0493, 0.3922], ["O", 0.5274, 0.9738, 0.8875], ["Si", 0.4129, 0.8276, 0.8543], ["O", 0.5289, 0.7899, 0.4098], ["Si", 0.2049, 0.7349, 0.5365], ["Ga", 0.9126, 0.4842, 0.5553], ["O", 0.8147, 0.1642, 0.6624], ["O", 0.1565, 0.0686, 0.5666], ["H", 0.8932, 0.5714, 0.209], ["H", 0.9009, 0.7677, 0.2624], ["H", 0.7284, 0.8986, 0.2248], ["H", 0.2444, 0.3349, 0.2325], ["H", 0.2242, 0.5554, 0.7777], ["H", 0.0075, 0.7358, 0.9171], ["H", 0.5685, 0.4988, 0.8943], ["H", 0.6258, 0.0198, 0.8791]]}, "structure_after_r2scan": {"lattice_angstrom": [[11.0, 0.0, 0.0], [-5.5, 9.526, 0.0], [0.0, 0.0, 26.953]], "sites_fractional": [["Mo", 0.2058, 0.6634, 0.0449], ["S", 0.8717, 0.3298, 0.9869], ["S", 0.8714, 0.329, 0.1026], ["Mo", 0.3717, 0.9963, 0.0451], ["S", 0.0383, 0.6625, 0.9875], ["S", 0.0391, 0.6645, 0.1023], ["Mo", 0.2053, 0.1636, 0.0449], ["S", 0.8704, 0.8299, 0.9874], ["S", 0.8722, 0.8304, 0.1033], ["Mo", 0.3717, 0.4965, 0.0453], ["S", 0.0384, 0.1632, 0.9871], ["S", 0.0386, 0.1637, 0.1031], ["Mo", 0.5385, 0.8298, 0.0448], ["S", 0.2056, 0.4964, 0.987], ["S", 0.2047, 0.4969, 0.103], ["Mo", 0.5382, 0.3296, 0.0453], ["S", 0.2057, 0.9974, 0.9868], ["S", 0.2049, 0.9967, 0.1028], ["Mo", 0.7052, 0.6631, 0.0455], ["S", 0.3724, 0.3306, 0.9871], ["S", 0.3715, 0.3298, 0.1032], ["Mo", 0.8717, 0.9968, 0.0452], ["S", 0.5391, 0.6626, 0.9873], ["S", 0.5383, 0.6635, 0.1033], ["Mo", 0.7049, 0.1628, 0.0448], ["S", 0.3719, 0.8297, 0.9872], ["S", 0.3721, 0.8297, 0.103], ["Mo", 0.8713, 0.496, 0.0451], ["S", 0.5382, 0.1631, 0.9874], ["S", 0.5386, 0.1627, 0.1031], ["Mo", 0.0385, 0.8308, 0.0447], ["S", 0.7045, 0.4963, 0.9873], ["S", 0.7052, 0.4961, 0.1033], ["Mo", 0.0385, 0.3301, 0.0449], ["S", 0.7056, 0.9964, 0.9869], ["S", 0.7045, 0.9964, 0.1025], ["O", 0.3113, 0.3043, 0.5274], ["O", 0.4189, 0.6388, 0.6921], ["Ga", 0.6586, 0.379, 0.317], ["Si", 0.8356, 0.1128, 0.2567], ["O", 0.346, 0.1789, 0.414], ["Ga", 0.6596, 0.4276, 0.6337], ["N", 0.3607, 0.7774, 0.5438], ["Si", 0.7061, 0.5643, 0.5029], ["Ga", 0.7182, 0.0843, 0.4363], ["Ga", 0.3922, 0.6733, 0.7568], ["O", 0.6597, 0.7402, 0.6377], ["N", 0.1942, 0.5861, 0.7484], ["Si", 0.4401, 0.8657, 0.3856], ["Ga", 0.8325, 0.6193, 0.7639], ["O", 0.5668, 0.5013, 0.8652], ["Si", 0.1458, 0.6369, 0.4257], ["O", 0.5547, 0.4938, 0.6731], ["O", 0.6066, 0.752, 0.2778], ["Si", 0.5083, 0.6057, 0.6515], ["O", 0.203, 0.5229, 0.4202], ["Ga", 0.3617, 0.382, 0.4656], ["N", 0.5563, 0.0154, 0.7101], ["Si", 0.1177, 0.8358, 0.8437], ["N", 0.0348, 0.1837, 0.6229], ["N", 0.6698, 0.3803, 0.3933], ["O", 0.7059, 0.6453, 0.5529], ["O", 0.0799, 0.6288, 0.5778], ["Ga", 0.5171, 0.1047, 0.6571], ["N", 0.9916, 0.5577, 0.3958], ["O", 0.3853, 0.1238, 0.5207], ["Si", 0.0888, 0.0508, 0.7855], ["O", 0.11, 0.7807, 0.6805], ["O", 0.3275, 0.058, 0.6611], ["Ga", 0.1236, 0.169, 0.6798], ["O", 0.7976, 0.2399, 0.75], ["N", 0.7346, 0.7026, 0.3585], ["O", 0.9122, 0.5024, 0.1985], ["O", 0.7304, 0.1028, 0.3029], ["O", 0.8136, 0.7562, 0.7363], ["Si", 0.4538, 0.9712, 0.7608], ["O", 0.9247, 0.9585, 0.8024], ["Ga", 0.3979, 0.605, 0.4237], ["Si", 0.001, 0.0714, 0.5742], ["Ga", 0.9939, 0.5839, 0.6501], ["O", 0.1678, 0.9948, 0.8232], ["N", 0.2325, 0.3406, 0.711], ["O", 0.1449, 0.2165, 0.7992], ["Ga", 0.9731, 0.4485, 0.3411], ["Si", 0.2851, 0.3409, 0.7704], ["O", 0.2669, 0.2935, 0.3159], ["O", 0.4955, 0.0987, 0.7995], ["O", 0.6152, 0.8199, 0.5517], ["N", 0.4368, 0.4692, 0.3973], ["O", 0.6543, 0.0602, 0.501], ["O", 0.7052, 0.6575, 0.4544], ["Si", 0.1773, 0.1162, 0.4217], ["O", 0.8875, 0.2614, 0.228], ["Si", 0.454, 0.7367, 0.2893], ["O", 0.8801, 0.9083, 0.5867], ["Si", 0.7832, 0.8604, 0.7698], ["O", 0.1734, 0.2616, 0.4379], ["N", 0.2734, 0.8556, 0.8643], ["O", 0.2776, 0.7872, 0.4034], ["Ga", 0.5105, 0.1982, 0.396], ["O", 0.1775, 0.8678, 0.5326], ["O", 0.1298, 0.648, 0.4841], ["Ga", 0.4063, 0.0554, 0.861], ["N", 0.4079, 0.2954, 0.7746], ["O", 0.3458, 0.6956, 0.2415], ["N", 0.8707, 0.2752, 0.4524], ["N", 0.9085, 0.5372, 0.7183], ["O", 0.5523, 0.4092, 0.4951], ["Si", 0.2459, 0.5321, 0.2609], ["N", 0.8263, 0.5144, 0.4986], ["Ga", 0.1881, 0.4728, 0.6921], ["O", 0.4121, 0.6846, 0.8768], ["O", 0.0832, 0.4962, 0.2725], ["Si", 0.9442, 0.278, 0.6273], ["Si", 0.7223, 0.7851, 0.582], ["Si", 0.9181, 0.4148, 0.2453], ["N", 0.4663, 0.878, 0.3217], ["Si", 0.2099, 0.951, 0.6988], ["O", 0.2417, 0.4195, 0.2218], ["Ga", 0.099, 0.6833, 0.7412], ["Ga", 0.7549, 0.8215, 0.4078], ["Ga", 0.5294, 0.9466, 0.5515], ["N", 0.1186, 0.0283, 0.7231], ["N", 0.6382, 0.3034, 0.6861], ["O", 0.8134, 0.9974, 0.4183], ["N", 0.6979, 0.4289, 0.7789], ["Ga", 0.0794, 0.183, 0.3303], ["O", 0.4076, 0.5632, 0.4885], ["Ga", 0.0472, 0.323, 0.425], ["O", 0.1363, 0.0145, 0.469], ["O", 0.5306, 0.1751, 0.3184], ["Si", 0.5802, 0.058, 0.3257], ["O", 0.7688, 0.9779, 0.7374], ["O", 0.0793, 0.0547, 0.374], ["Si", 0.3967, 0.4419, 0.3327], ["O", 0.3635, 0.5089, 0.7937], ["O", 0.8355, 0.5419, 0.6122], ["Si", 0.4461, 0.2876, 0.5385], ["N", 0.449, 0.8345, 0.793], ["O", 0.9993, 0.7929, 0.8863], ["Ga", 0.8358, 0.4328, 0.4385], ["N", 0.0439, 0.4407, 0.6526], ["O", 0.414, 0.5483, 0.6021], ["O", 0.6463, 0.7531, 0.8023], ["N", 0.3504, 0.5674, 0.3142], ["N", 0.8314, 0.4142, 0.2962], ["Si", 0.773, 0.3687, 0.7332], ["Si", 0.677, 0.6586, 0.2996], ["Ga", 0.5423, 0.3339, 0.825], ["N", 0.8813, 0.3114, 0.574], ["O", 0.4778, 0.2308, 0.8818], ["Ga", 0.5326, 0.3656, 0.7247], ["O", 0.0207, 0.3072, 0.3565], ["Si", 0.2123, 0.0228, 0.5223], ["Ga", 0.4264, 0.6531, 0.5483], ["O", 0.5665, 0.072, 0.5981], ["N", 0.5568, 0.4785, 0.3045], ["O", 0.7444, 0.9918, 0.2168], ["O", 0.5286, 0.3235, 0.5888], ["O", 0.9505, 0.1145, 0.5246], ["Ga", 0.8411, 0.1956, 0.5215], ["O", 0.2855, 0.9081, 0.7439], ["Si", 0.7342, 0.0945, 0.7148], ["Ga", 0.6365, 0.5351, 0.3968], ["Ga", 0.5093, 0.6199, 0.8415], ["O", 0.0281, 0.7229, 0.798], ["O", 0.799, 0.683, 0.2592], ["O", 0.9645, 0.1009, 0.2785], ["N", 0.557, 0.048, 0.3935], ["O", 0.5274, 0.9667, 0.8841], ["Si", 0.4058, 0.8175, 0.8544], ["O", 0.5173, 0.7876, 0.4105], ["Si", 0.1932, 0.7324, 0.5369], ["Ga", 0.9011, 0.4832, 0.5558], ["O", 0.8105, 0.1626, 0.6626], ["O", 0.1411, 0.0599, 0.5672], ["H", 0.8843, 0.5707, 0.2063], ["H", 0.8899, 0.7618, 0.2668], ["H", 0.7114, 0.8964, 0.2272], ["H", 0.2356, 0.3348, 0.2347], ["H", 0.1471, 0.5194, 0.7775], ["H", 0.0095, 0.7476, 0.9155], ["H", 0.531, 0.4593, 0.8974], ["H", 0.6236, 0.0077, 0.8733]]}, "definitions": "The barrier for holes is the channel's valence edge less the insulator's, and that for electrons is the insulator's conduction edge less the channel's. By our own rule, the glass's valence edge passes over one filled level for every 20 anions, which in oxides usually puts it 0.2 to 0.7 eV under the highest, and with nitrogen can put it further. Its conduction edge passes over up to as many empty levels that are spread over fewer than ten atoms.", "run_times": ["r²SCAN and HSE06 on the channel in our DFT code, 2 runs (3 to 12 atoms): 8 to 30 s each on 16 vCPUs (AMD EPYC, Intel Xeon).", "melt, quench and vibrations of the glass with PET-MAD, 6 runs (126 atoms): 2,041 to 3,072 s each on 4 vCPUs (AMD EPYC).", "r²SCAN relaxation of the glass in our DFT code, 6 runs (126 atoms): 145 to 223 s each on 16 vCPUs (AMD EPYC).", "levels of the glass in our DFT code, once with HSE06 and twice with dielectric-dependent PBE0, 6 runs (126 atoms): 369 to 1,123 s each on 16 vCPUs (AMD EPYC, Intel Xeon).", "melt and quench of the film with PET-MAD, 16 runs (148 atoms): 1,185 to 3,159 s each on 4 vCPUs (AMD EPYC, Intel Xeon).", "relaxation of the sheet on the film with PET-MAD and D3, 16 runs (184 atoms): 229 to 668 s each on 4 vCPUs (AMD EPYC, Intel Xeon).", "r²SCAN+rVV10 relaxation of the stack in our DFT code, 16 runs (184 atoms): 61 to 153 s each on 16 vCPUs (AMD EPYC)."]}